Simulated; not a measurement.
{"formula": "Cs2HfCl6", "space_group": "Fm-3m", "property": "relaxed structure and formation energy", "method": {"name": "r²SCAN+rVV10", "program": "dft"}, "notes": ["A learned potential took the relaxation's first steps, and DFT finished it. No distortion of lower symmetry was looked for, except any that an order of spins or orbitals brings, so the crystal may be unstable against one.", "The values with spin–orbit coupling rest on a further run, with no atom moved. All the others leave it out.", "The hull is built from a list of measured and predicted phases of these elements, in the same method. Most of those were relaxed by a learned potential and then loosely by DFT, which in a few left the potential's cell as it was.", "In our tests the cohesive energies of 22 transition metals missed by 0.4 eV per atom on average, and a compound carries its elements' errors in proportion.", "The formation energy is relative to bcc Cs, hcp Hf and Cl₂ molecules.", "Our list of phases has no other structure of this formula, so none was compared.", "The relaxed crystal is itself among the listed phases, one from the Materials Project.", "The gap of a halide in r²SCAN+rVV10 is typically 25 to 35% too narrow, by our tests."], "structure": {"cell": {"a": 10.289}, "sites": [["Cs", "8c", 0.25, 0.25, 0.25], ["Hf", "4a", 0, 0, 0], ["Cl", "24e", 0.2385, 0, 0]], "relaxed_in": "r²SCAN+rVV10", "before_relaxation": {"source": "a calculated one from the Materials Project", "space_group": "Fm-3m", "cell": {"a": 10.483}, "sites": [["Cs", "8c", 0.25, 0.25, 0.25], ["Hf", "4a", 0, 0, 0], ["Cl", "24e", 0.2337, 0, 0]]}}, "values": {"formation_energy_eV_per_atom": -2.414, "energy_above_hull_meV_per_atom": 0, "cohesive_energy_eV_per_atom": 4.2, "band_gap_eV": 4.59, "gap_is_direct": false, "least_direct_gap_eV": 4.61, "density_g_per_cm3": 4.01, "volume_Å3_per_atom": 30.26, "magnetic_order": "none", "formation_energy_with_spin_orbit_eV_per_atom": -2.413, "band_gap_with_spin_orbit_eV": 4.5, "least_direct_gap_with_spin_orbit_eV": 4.5, "dimensions_of_bonding": 3, "is_polar": false, "nearest_neighbours_Å": {"Hf–Cl": 2.45, "Cs–Cl": 3.64}, "neighbours": {"Cs": "12 Cl at 3.64 Å [CsCl₁₂ cuboctahedron]", "Hf": "6 Cl at 2.45 Å [HfCl₆ octahedron]", "Cl": "1 Hf at 2.45 Å and 4 Cs at 3.64 Å"}, "lowest_mixture_of_other_formulas": [{"formula": "Cs3HfCl7", "space_group": "P4/mbm", "share_of_atoms": 0.733, "formation_energy_eV_per_atom": -2.365, "structure_is_from": "Alexandria"}, {"formula": "CsHf2Cl9", "space_group": "P2/c", "share_of_atoms": 0.267, "formation_energy_eV_per_atom": -2.264, "structure_is_by_analogy": true}], "energy_above_that_mixture_meV_per_atom": -76}, "measured": ["Measured: density 3.9 g/cm³ (single crystal).", "Measured: optical gap 5.6 eV (powder, photoluminescence excitation maximum of the intrinsic 375 nm emission)."], "notes_on_the_results": {"notes": ["No moments survive from a start with parallel spins.", "The band gap is indirect, from Γ to X. The least direct gap lies at Γ."], "on_the_method": {"known_error": "On compounds with a large volume per atom in our tests, it missed measured formation enthalpies by 0.06 eV per atom and volumes by 1.7% on average. Its competing phases and elements may have used any of our builds. Put on one zero, their energies agreed within 0.13 meV per atom in nine of ten, but about one magnetic run in fifty ended in another state."}}, "run_times": {"relaxation_and_ground_state": ["r²SCAN+rVV10 single point, 3 runs (9 atoms): from 5 s (3×3×3 k-mesh) to 8 s (5×5×5 k-mesh) on 4 vCPUs (Intel Xeon), summing to 19 s.", "r²SCAN+rVV10 relaxation (9 atoms, 3×3×3 k-mesh, 5 steps): 8 s on 4 vCPUs (Intel Xeon).", "r²SCAN+rVV10 single point with band energies, 2 runs (9 atoms, 4×4×4 k-mesh): 7 s (bands at 11 k-points) and 9 s (bands at 21 k-points) on 4 vCPUs (Intel Xeon).", "r²SCAN+rVV10+SOC single point with band energies (9 atoms, 3×3×3 k-mesh, bands at 5 k-points): 9 s on 4 vCPUs (Intel Xeon).", "Together these used 3.5 vCPU-minutes."]}}